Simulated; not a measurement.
{"material": "amorphous SiO₂/largely crystalline HfO₂ with an oxide layer of 50% Al and 50% Dy", "family": "dipole layers between amorphous silica and largely crystalline hafnia", "design": {"dopant": "Al", "codopant": "Dy", "share": 50}, "added_cations_1e14_per_cm2": {"Al": 3.63, "Dy": 3.63}, "method": "Learned potentials made this structure. NEP89 quenched the two films, and PET-MAD relaxed them, and then, with every mass set to 25 u, melted the middle of the stack at 5000 K, held it at 3200 K for 4.5 ps, cooled it to 1400 K in 9 ps and then to 100 K, and relaxed it. r²SCAN in our DFT code at 500 eV (PAW, Γ point, dipole correction) then relaxed it for up to 12 steps, towards 0.12 eV/Å. Atoms tagged 0 stayed where the potentials put them, and those tagged 2 moved as one body. The undoped stacks' and crystalline oxides' values were calculated beforehand in our DFT code, with the same PAW files. A threshold shift is the vacuum step of a blank, which is the same stack with a layer of HfO₂, less this stack's. The learned potential is poor for open 4f shells, so it melted Y in place of Dy, and only the DFT relaxation tells the two apart. There Dy is trivalent, with its 4f electrons held in the core, so their levels are left out of the gap.", "check_against_measurements": "This method missed its check: for six elements, differences between mean shifts were 0.32 V off, where 0.25 was allowed and predicting no change gives 0.44. That supports a large change's direction, and not its size. The other quantities are unchecked. Measured with Al alone, in other stacks: +40 mV for each 10¹⁴/cm² (Suarez-Segovia et al., IEEE Electron Device Letters), and +0.12 V for 0.56 nm of its oxide (Zheng et al., IEEE Transactions on Electron Devices, 2022). Measured with Dy alone, in other stacks: about −0.25 V from a 1 nm cap, of which an unknown share reached the interface (Van Elshocht et al., Journal of Vacuum Science and Technology B 27, 209, 2009).", "limits": "There is no silicon channel, gate metal or fixed charge, and the layer was put at the interface by hand. The potentials have no explicit long-range electrostatics. PET-MAD's energies favour large dipoles more than r²SCAN's do, so it probably exaggerates differences between layers. The slab's free faces can set its gap. The melt's height is fixed by an assumed volume for each oxide, which the added thickness mostly repeats.", "note": "This is one small glass. Its step scatters from glass to glass by 0.6 to 1.2 V, depending on the layer, so only the mean of many is a prediction. A state's shares are as our DFT code divides it among the atoms, and another division would give other shares.", "caution": "Some of these results are doubtful; see the notes after them.", "zero_of_the_shifts": "The blank only adds HfO₂ to HfO₂, which should shift nothing, yet its vacuum step lies 0.26 ± 0.05 V from that of the stack with no layer, for an unknown cause. So the zero of these shifts is unsure by about that much, and those from the blank were mostly more negative than the measured ones. This layer's mean shift is negative from the blank and positive from the stack with no layer, so the calculation doesn't show which way it moves a threshold.", "threshold_shift_of_all_cells_V": {"mean": -0.203, "standard_error": 0.077, "cells": 127, "mean_from_the_stack_with_no_layer": 0.067}, "r2SCAN": {"vacuum_step_hafnia_less_silica_eV": -2.712, "slab_gap_eV": 3.383, "highest_filled_state_shares": {"O": 0.95, "Si": 0.03, "Hf": 0.0, "Dy": 0.02, "Al": 0.0}, "lowest_empty_state_shares": {"O": 0.39, "Si": 0.0, "Hf": 0.6, "Dy": 0.0, "Al": 0.0}, "threshold_shift_V": 1.009, "largest_force_left_eV_per_angstrom": 0.104, "dopants": {"Al": {"effective_coordination_number": 3.98, "oxygen_bond_angstrom": 1.796, "share_of_its_oxygens_on_Si": 0.14, "share_of_its_oxygens_on_Hf": 0.79}, "Dy": {"effective_coordination_number": 4.89, "oxygen_bond_angstrom": 2.222, "share_of_its_oxygens_on_Si": 0.68, "share_of_its_oxygens_on_Hf": 0.47}}, "Si_O_Si_bridges": 39, "oxygens_on_one_Si": 18, "O_O_bonds": 0}, "structure_from_the_learned_potentials": {"cell_angstrom": [10.5, 10.5, 29.0], "elements": "O O O O O Si Si Si Si O Si Si O O O O O O O O Si Si O O Si Si O O O O Si O O Si Si O O Si O O Si Si Si Si O Si O O O O O O Si Si O O O Si O O O O O Si O O O O O Si O O Hf O Hf Hf Hf Hf O O O O O O O O O O O Hf O O O O O O O O O O O O O O Hf Hf Hf O O O O O Hf Hf Hf O O O O O Hf Hf Hf Hf Hf Hf O Hf O Hf Hf O O O O O Hf Hf O O Hf O O O Dy O O O O O Dy Dy O O O Al O Al O Al O O Dy Al", "tags": "01101001111001001110010101100011110000111111101110000111000000000011100122111121112121122122212112121221121221212121121212212222112211112122211211111111111111111111", "positions_angstrom": [[1.5, 6.109, 8.732], [2.178, 4.044, 11.383], [1.206, 9.999, 11.883], [9.453, 1.032, 5.405], [2.061, 7.524, 11.923], [4.208, 8.184, 6.41], [9.647, 2.476, 6.2], [9.076, 7.3, 11.529], [1.759, 8.779, 10.977], [5.428, 0.543, 11.201], [7.395, 3.684, 9.597], [3.072, 6.487, 8.598], [7.533, 4.379, 8.101], [10.374, 2.21, 14.445], [8.498, 3.562, 5.786], [2.8, 2.696, 7.724], [2.138, 1.614, 9.972], [2.611, 1.654, 12.579], [5.217, 8.447, 11.797], [9.347, 2.106, 7.763], [7.524, 4.675, 6.515], [9.922, 3.335, 13.333], [7.769, 8.031, 7.843], [4.276, 2.759, 10.686], [6.704, 9.218, 7.873], [0.276, 7.119, 9.08], [8.456, 8.652, 11.011], [3.265, 4.152, 5.64], [8.193, 6.123, 6.13], [9.105, 8.671, 5.603], [2.724, 2.569, 11.193], [6.754, 4.463, 10.885], [9.39, 0.683, 9.875], [5.485, 0.797, 15.383], [9.963, 10.041, 5.916], [0.976, 9.902, 5.397], [5.645, 8.907, 6.688], [2.952, 1.328, 8.588], [6.503, 2.342, 9.374], [8.358, 3.83, 13.069], [9.362, 8.433, 14.173], [4.638, 8.329, 10.292], [9.122, 1.84, 11.005], [7.268, 4.893, 12.398], [9.907, 6.532, 10.326], [2.338, 2.895, 6.167], [8.051, 1.234, 11.995], [3.953, 6.867, 9.943], [6.046, 5.271, 13.399], [3.351, 7.867, 7.763], [0.69, 3.065, 6.035], [9.98, 10.101, 7.538], [4.397, 5.188, 6.278], [5.232, 1.615, 10.048], [5.791, 8.888, 9.25], [6.575, 10.23, 16.12], [5.934, 4.643, 6.075], [2.359, 10.478, 6.012], [3.961, 5.355, 7.846], [3.424, 9.337, 5.59], [2.252, 0.192, 7.644], [2.692, 1.472, 5.417], [4.458, 0.77, 8.852], [8.807, 7.499, 6.736], [10.143, 7.243, 7.6], [4.354, 6.725, 5.663], [0.891, 8.509, 9.64], [0.294, 4.66, 13.552], [8.835, 3.212, 10.168], [9.003, 0.622, 8.32], [7.481, 0.161, 7.89], [3.264, 9.313, 10.454], [4.004, 4.996, 23.174], [5.154, 3.245, 23.599], [8.166, 8.555, 19.452], [8.11, 1.4, 19.52], [5.482, 10.355, 18.088], [6.846, 8.288, 15.66], [10.404, 3.255, 23.603], [9.795, 8.393, 18.302], [4.649, 1.772, 18.188], [6.969, 1.442, 17.949], [2.712, 3.253, 23.55], [7.204, 6.564, 19.67], [5.475, 4.996, 21.785], [6.164, 6.383, 16.081], [6.8, 10.153, 19.826], [5.474, 8.498, 21.783], [10.401, 10.254, 23.598], [0.386, 10.407, 18.45], [7.959, 10.252, 23.549], [8.001, 8.502, 21.591], [5.475, 1.5, 21.78], [4.803, 8.005, 14.868], [2.71, 10.25, 23.546], [1.643, 1.603, 18.1], [4.32, 6.753, 19.736], [2.754, 1.505, 21.591], [10.156, 9.804, 14.399], [2.752, 8.504, 21.586], [1.305, 4.731, 17.049], [5.152, 10.249, 23.596], [5.149, 6.747, 23.598], [5.708, 2.339, 15.807], [3.11, 8.903, 15.916], [1.34, 10.255, 22.073], [3.137, 1.677, 19.476], [8.003, 5.001, 21.594], [10.4, 6.751, 23.599], [3.83, 5.46, 17.569], [7.958, 6.755, 23.549], [9.377, 4.811, 18.516], [6.593, 3.249, 22.074], [0.359, 3.385, 18.22], [1.343, 3.255, 22.075], [1.864, 9.192, 17.634], [3.949, 3.461, 19.818], [8.004, 1.504, 21.592], [6.404, 4.527, 18.093], [7.962, 3.252, 23.55], [3.034, 5.154, 19.516], [4.002, 8.498, 23.172], [9.252, 8.502, 23.177], [5.614, 6.507, 18.097], [6.589, 6.748, 22.074], [9.256, 5.001, 23.178], [2.708, 6.754, 23.542], [4.008, 1.498, 23.174], [1.678, 6.801, 19.714], [0.862, 0.661, 13.494], [6.591, 10.25, 22.073], [0.224, 8.504, 21.787], [1.386, 3.552, 19.869], [7.355, 3.216, 20.03], [6.927, 8.325, 17.812], [9.971, 7.598, 12.924], [9.256, 1.504, 23.178], [2.956, 8.472, 19.37], [0.226, 1.507, 21.787], [2.753, 4.998, 21.589], [1.338, 6.752, 22.07], [9.076, 7.606, 15.605], [1.546, 10.145, 19.987], [0.224, 5.003, 21.785], [2.022, 5.569, 12.77], [4.049, 10.244, 19.538], [4.353, 8.353, 17.717], [7.742, 8.754, 13.922], [9.326, 10.253, 19.797], [4.236, 0.115, 16.298], [7.061, 9.87, 12.05], [3.829, 10.196, 12.573], [9.672, 1.752, 18.284], [8.001, 6.286, 12.123], [5.446, 0.367, 13.859], [5.922, 2.846, 17.505], [10.376, 2.283, 12.019], [2.687, 5.55, 16.223], [1.9, 7.133, 16.026], [7.79, 4.812, 19.416], [3.502, 5.408, 14.676], [2.39, 10.032, 14.438], [10.482, 6.75, 17.122], [5.124, 6.118, 14.591]]}, "structure_after_r2SCAN": {"cell_angstrom": [10.5, 10.5, 29.0], "elements": "O O O O O Si Si Si Si O Si Si O O O O O O O O Si Si O O Si Si O O O O Si O O Si Si O O Si O O Si Si Si Si O Si O O O O O O Si Si O O O Si O O O O O Si O O O O O Si O O Hf O Hf Hf Hf Hf O O O O O O O O O O O Hf O O O O O O O O O O O O O O Hf Hf Hf O O O O O Hf Hf Hf O O O O O Hf Hf Hf Hf Hf Hf O Hf O Hf Hf O O O O O Hf Hf O O Hf O O O Dy O O O O O Dy Dy O O O Al O Al O Al O O Dy Al", "tags": "01101001111001001110010101100011110000111111101110000111000000000011100122111121112121122122212112121221121221212121121212212222112211112122211211111111111111111111", "positions_angstrom": [[1.5, 6.109, 8.732], [2.173, 4.076, 11.332], [1.226, 10.066, 11.807], [9.453, 1.032, 5.405], [2.131, 7.61, 11.908], [4.208, 8.184, 6.41], [9.647, 2.476, 6.2], [9.109, 7.26, 11.452], [1.767, 8.822, 10.929], [5.46, 0.591, 11.152], [7.448, 3.662, 9.564], [3.072, 6.487, 8.598], [7.533, 4.379, 8.101], [10.438, 2.218, 14.44], [8.498, 3.562, 5.786], [2.8, 2.696, 7.724], [2.151, 1.622, 9.976], [2.666, 1.703, 12.552], [5.21, 8.465, 11.749], [9.347, 2.106, 7.763], [7.524, 4.675, 6.515], [9.984, 3.338, 13.324], [7.769, 8.031, 7.843], [4.293, 2.802, 10.633], [6.704, 9.218, 7.873], [0.276, 7.108, 9.063], [8.47, 8.582, 10.889], [3.265, 4.152, 5.64], [8.193, 6.123, 6.13], [9.105, 8.671, 5.603], [2.748, 2.61, 11.159], [6.831, 4.475, 10.829], [9.391, 0.659, 9.877], [5.624, 0.733, 15.184], [9.963, 10.041, 5.916], [0.976, 9.902, 5.397], [5.645, 8.907, 6.688], [2.952, 1.328, 8.588], [6.543, 2.335, 9.344], [8.426, 3.805, 13.036], [9.473, 8.44, 14.024], [4.628, 8.327, 10.249], [9.172, 1.822, 11.008], [7.347, 4.854, 12.338], [9.928, 6.451, 10.285], [2.338, 2.895, 6.167], [8.139, 1.201, 12.029], [3.957, 6.856, 9.94], [6.09, 5.178, 13.283], [3.351, 7.867, 7.763], [0.69, 3.065, 6.035], [9.98, 10.101, 7.538], [4.397, 5.188, 6.278], [5.246, 1.653, 10.0], [5.807, 8.899, 9.252], [6.715, 10.16, 15.916], [5.934, 4.643, 6.075], [2.359, 10.478, 6.012], [3.961, 5.355, 7.846], [3.424, 9.337, 5.59], [2.252, 0.192, 7.644], [2.692, 1.472, 5.417], [4.458, 0.77, 8.852], [8.807, 7.499, 6.736], [10.143, 7.243, 7.6], [4.354, 6.725, 5.663], [0.859, 8.502, 9.64], [0.339, 4.672, 13.59], [8.876, 3.181, 10.164], [9.003, 0.622, 8.32], [7.481, 0.161, 7.89], [3.269, 9.331, 10.369], [4.259, 4.913, 22.9], [5.409, 3.162, 23.324], [8.402, 8.452, 19.174], [8.336, 1.312, 19.237], [5.699, 10.28, 17.87], [6.964, 8.234, 15.429], [10.659, 3.172, 23.328], [10.036, 8.236, 18.057], [4.895, 1.693, 17.988], [7.208, 1.37, 17.675], [2.967, 3.17, 23.275], [7.436, 6.467, 19.416], [5.73, 4.913, 21.51], [6.276, 6.334, 15.84], [7.035, 10.076, 19.569], [5.729, 8.415, 21.508], [10.656, 10.171, 23.323], [0.606, 10.303, 18.185], [8.214, 10.169, 23.274], [8.256, 8.419, 21.316], [5.73, 1.416, 21.506], [4.892, 7.959, 14.66], [2.965, 10.167, 23.271], [1.867, 1.513, 17.792], [4.526, 6.647, 19.482], [3.009, 1.422, 21.316], [10.273, 9.785, 14.342], [3.007, 8.42, 21.311], [1.537, 4.647, 16.855], [5.406, 10.166, 23.321], [5.404, 6.664, 23.323], [5.863, 2.274, 15.582], [3.263, 8.855, 15.704], [1.595, 10.172, 21.798], [3.335, 1.592, 19.198], [8.258, 4.918, 21.319], [10.655, 6.668, 23.324], [4.02, 5.435, 17.298], [8.213, 6.672, 23.274], [9.581, 4.706, 18.207], [6.848, 3.166, 21.799], [0.578, 3.256, 17.926], [1.598, 3.172, 21.8], [2.107, 9.121, 17.434], [4.121, 3.397, 19.524], [8.259, 1.421, 21.318], [6.615, 4.452, 17.829], [8.216, 3.169, 23.275], [3.201, 5.077, 19.218], [4.257, 8.415, 22.897], [9.508, 8.418, 22.902], [5.816, 6.433, 17.85], [6.844, 6.665, 21.799], [9.511, 4.918, 22.903], [2.963, 6.67, 23.267], [4.262, 1.415, 22.899], [1.894, 6.729, 19.529], [0.934, 0.693, 13.432], [6.846, 10.167, 21.798], [0.479, 8.42, 21.512], [1.567, 3.428, 19.599], [7.582, 3.132, 19.752], [7.147, 8.237, 17.565], [10.08, 7.608, 12.78], [9.511, 1.421, 22.903], [3.194, 8.391, 19.12], [0.481, 1.424, 21.512], [3.008, 4.915, 21.314], [1.593, 6.669, 21.795], [9.156, 7.547, 15.4], [1.768, 10.11, 19.728], [0.479, 4.92, 21.51], [2.01, 5.627, 12.683], [4.262, 10.166, 19.31], [4.584, 8.293, 17.494], [7.872, 8.78, 13.736], [9.545, 10.146, 19.501], [4.385, 0.062, 16.113], [7.091, 9.855, 11.893], [3.864, 10.223, 12.456], [9.893, 1.643, 18.023], [8.082, 6.262, 12.152], [5.56, 0.262, 13.686], [6.142, 2.769, 17.257], [10.437, 2.296, 12.008], [2.832, 5.518, 16.001], [2.003, 7.078, 15.835], [8.003, 4.721, 19.116], [3.569, 5.394, 14.434], [2.478, 10.04, 14.329], [10.558, 6.569, 16.814], [5.185, 6.108, 14.384]]}, "notes_on_the_results": {"known_limit": "Where our DFT code holds a lanthanide's 4f shell in the core, it uses pslibrary's PAW files with an added f projector. That projector was set by agreement with VASP, so a repeat in VASP isn't wholly independent. "}, "run_times": ["melt and quench of 2 cells with the learned potential PET-MAD, 64 runs (164 atoms): 2,225 to 6,183 s each on 4 vCPUs (AMD EPYC, Intel Xeon).", "r²SCAN relaxation in our DFT code, 128 runs (164 atoms): 113 to 864 s each on 16 vCPUs (AMD EPYC, Intel Xeon).", "HSE06 single point in our DFT code, 4 runs (164 atoms): 510 to 821 s each on 16 vCPUs (AMD EPYC, Intel Xeon)."]}